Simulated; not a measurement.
{"formula": "Zr2B", "space_group": "C2/m", "property": "optical response and colour of a metal", "method": {"name": "r²SCAN", "program": "dft", "known_error": "In our tests on 21 metals, its reflectance near 633 nm missed the measured one by 4 percentage points in the median, but by 19 to 28 in copper, TiN and AuAl₂, and in an earlier test by 38 in VN."}, "notes": ["The spectrum is that of independent particles, without local fields or spin–orbit coupling. The free electrons' damping isn't calculated, but taken as 0.1 eV. The transitions between bands are smeared by 0.1 eV, and their lifetimes, which would smooth peaks and dips, are left out.", "A reflectance is a flat surface's at normal incidence, and the colour is that of its mirror reflection in daylight. They and ε are means over polarisations. The film is free-standing and has that mean ε, and the sunlight is AM1.5G. The sphere is far smaller than the wavelength, and a value for a range is a mean over photon energy.", "The lowest plasmon is taken as the first energy at which ε₁ rises through zero with an ε₂ under 2, or under 5 if that zero is sharp. The strongest peak of energy loss can lie far higher. Over 8 eV ε₁ often grazes zero, so the plasmon can be many eV wide, and another zero could have counted. Its energy hasn't been tested against measurement."], "caution": "The crystal's structure or ground state is in some doubt; see the notes after the results.", "structure": {"cell": {"a": 10.506, "b": 3.442, "c": 7.431, "beta": 130.24}, "sites": [["Zr", "4i", 0.077, 0, 0.3705], ["Zr", "4i", 0.3217, 0, 0.9183], ["B", "4i", 0.4002, 0, 0.3575]], "relaxed_in": "r²SCAN", "starting_structure": "a calculated one from the Alexandria database"}, "values": {"unscreened_plasma_energy_of_free_electrons_eV": 2.42, "least_unscreened_plasma_energy_over_polarisations_eV": 1.79, "polarisation_of_plasmon_and_onset": "in the direction in which the crystal conducts best", "lowest_plasmon_eV": 17.92, "interband_onset_eV": null, "reflectance_percent": {"450 nm": 52, "550 nm": 57, "633 nm": 60, "650 nm": 60}, "permittivity_at_633_nm": {"ε1": -3.5, "ε2": 24}, "interband_ε2": {"0.5 eV": 41, "0.75 eV": 49, "1 eV": 51, "1.25 eV": 44, "1.5 eV": 34, "2 eV": 23, "3 eV": 13, "5 eV": 8.5}, "plasmonic_quality_−ε1/ε2_at_633_nm": 0.15, "colour_CIELAB": {"L*": 80, "a*": 0, "b*": 6, "C*": 6}, "sunlight_absorbed_by_an_opaque_piece_percent": 41, "daylight_through_a_10_nm_film_percent": 22, "width_of_hyperbolic_range_eV": 0.0, "absorption_of_a_small_sphere_in_water_um2_per_um3": {"400 to 700 nm": 15, "700 to 1350 nm": 3.7}, "mean_interband_ε2_from_800_to_2500_nm": 45}, "ground_state": {"method": "r²SCAN", "program": "dft", "energy_above_hull_meV_per_atom": 88, "magnetic_order": "none"}, "notes_on_the_results": {"notes": ["The free electrons' plasma energy is 2.42 eV (2.7 at 62° from c, 2.6 along b and 1.8 at 22° from a). The plasmon is given for light polarised in the direction in which the crystal conducts best. That polarisation's ε₁ first rises through zero at 0.35 eV, but with an ε₂ of 54 that is too damped to count as a plasmon. The lowest zero that is sharp, or has little loss, is the plasmon at 17.92 eV.", "Up to 8 eV, the mean ε₂ of the transitions between bands has a local peak of 51 at 0.9 eV. For light polarised in the direction in which the crystal conducts best, the ε₂ of the transitions between bands is already over 1 at 0.3 eV, the lowest energy that is looked at, so no onset is given. A clear window, in which it stays under 1 just above the plasmon, is looked for only where the plasmon lies under 5 eV.", "At 633 nm, by axis, ε is −14 + 26i nearly perpendicular to the bc plane, 1.0 + 22i along b and 2.9 + 25i at 4° from c. Depending on the polarisation, the reflectance runs from 54 to 69%, a contrast of 15 points.", "The absorption of a small sphere of it in water has no strong, clear peak between 0.5 and 5 eV, but rises to 54 μm² per μm³ by 5 eV. The sphere's plasmon needs ε₁ near −3.5 and a small ε₂.", "From 3.89 eV to 5.87 eV, ε₁ is negative for one polarisation and positive for another, and that is the widest of several such stretches. But to count as hyperbolic it has to be larger in size than ε₂ in both, and no such range is 0.05 eV wide. Within that stretch it comes nearest at 4.52 eV, where ε is −2.0 + 10i at 63° from a and 1.7 + 9.1i at 23° from c.", "The remaining notes are on the crystal's structure and ground state.", "Another structure of this formula, one from Alexandria in space group R-3m, lies 57 meV per atom below the crystal."]}, "run_times": {"this_property": ["r²SCAN single point with independent-particle optics (6 atoms, 648 k-points, 79 bands, k·p interpolation between the k-points): 37 s on 4 vCPUs (AMD EPYC)."]}}